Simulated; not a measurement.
{"formula": "C16H36N4NiO4P2S4", "space_group": "P-1", "property": "Bader charges", "method": {"name": "r²SCAN+rVV10, with Bader's analysis of the density", "program": "our DFT code", "known_error": "In our tests on over 100 crystals, our DFT code's and VASP's mean charges of an element differed by 0.01 e in the median, and by about 0.3 e at most, in perchlorates, where our DFT code's match a calculation with all the electrons."}, "notes": ["Sites are numbered by element in the order of the structure's list, and are given only where an element's atoms differ by 0.05 e or more.", "A Bader charge is not an oxidation state: in a salt it's usually smaller, and in an alloy it also counts how the atoms share the space.", "Our own script averages the atoms' charges, and gives any maximum of the density on a bond between two like atoms of a non-metal or metalloid to those atoms."], "caution": "The crystal's structure or ground state is in some doubt; see the notes after the results.", "structure": {"cell": {"a": 8.538, "b": 8.676, "c": 9.482, "alpha": 93.85, "beta": 90.23, "gamma": 110.48}, "sites": [["N", "2i", 0.1009, 0.5876, 0.2229], ["N", "2i", 0.2197, 0.8616, 0.2792], ["H", "2i", 0.0361, 0.4925, 0.1534], ["H", "2i", 0.1284, 0.015, 0.5139], ["H", "2i", 0.1473, 0.6003, 0.4419], ["H", "2i", 0.1573, 0.4224, 0.3413], ["H", "2i", 0.1672, 0.3101, 0.5514], ["H", "2i", 0.1842, 0.2326, 0.7164], ["H", "2i", 0.2639, 0.723, 0.8436], ["H", "2i", 0.2759, 0.5229, 0.8344], ["H", "2i", 0.2891, 0.9905, 0.727], ["H", "2i", 0.3222, 0.6165, 0.3374], ["H", "2i", 0.3539, 0.9118, 0.5691], ["H", "2i", 0.3465, 0.6503, 0.6917], ["H", "2i", 0.3673, 0.3519, 0.6319], ["H", "2i", 0.3643, 0.2335, 0.9189], ["H", "2i", 0.4101, 0.3494, 0.1638], ["H", "2i", 0.4458, 0.807, 0.0765], ["H", "2i", 0.4775, 0.1072, 0.649], ["H", "2i", 0.4404, 0.6004, 0.0701], ["Ni", "1a", 0, 0, 0], ["C", "2i", 0.1207, 0.7421, 0.1931], ["C", "2i", 0.1869, 0.555, 0.343], ["C", "2i", 0.2422, 0.2592, 0.6142], ["C", "2i", 0.2534, 0.1035, 0.542], ["C", "2i", 0.3495, 0.0233, 0.6266], ["C", "2i", 0.3387, 0.6496, 0.8065], ["C", "2i", 0.4894, 0.2817, 0.1232], ["C", "2i", 0.4915, 0.2765, 0.9637], ["P", "2i", 0.2634, 0.0538, 0.2642], ["O", "2i", 0.3421, 0.149, 0.409], ["O", "2i", 0.411, 0.1098, 0.1595], ["S", "2i", 0.0098, 0.7561, 0.041], ["S", "2i", 0.0683, 0.1203, 0.2139]], "relaxed_in": "r²SCAN+rVV10", "starting_structure": "a measured one from the Crystallography Open Database"}, "values": {"mean_charges_e": {"N": -1.52, "H": 0.05, "Ni": 0.59, "C": 0.28, "P": 3.32, "O": -1.37, "S": -0.54}, "charges_of_unlike_sites_e": {"N1": -1.28, "N2": -1.76, "H1": 0.46, "H2": 0.03, "H3": 0.04, "H4": 0.06, "H5": 0.01, "H6": 0.05, "H7": 0.03, "H8": 0.03, "H9": 0.03, "H10": 0.04, "H11": 0.03, "H12": 0.02, "H13": 0.01, "H14": 0.03, "H15": 0.02, "H16": 0.05, "H17": 0.03, "H18": 0.01, "C1": 1.11, "C2": 0.35, "C3": -0.01, "C4": 0.43, "C5": -0.01, "C6": -0.02, "C7": 0.44, "C8": -0.02, "S1": -0.24, "S2": -0.84}, "mean_basin_volumes_Å3": {"N": 15.3, "H": 6.8, "Ni": 15.0, "C": 8.6, "P": 4.4, "O": 14.5, "S": 27.7}}, "ground_state": {"method": "r²SCAN+rVV10", "program": "our DFT code", "energy_above_hull_meV_per_atom": 133, "magnetic_order": "none"}, "notes_on_the_results": {"notes": ["The basins leave out 3% of the cell, where the density is under 0.001 electrons per bohr³.", "The remaining notes are on the crystal's structure and ground state.", "In our tests on crystals of molecules, so narrow a gap in r²SCAN+rVV10 was typically 40 to 50% narrower than HSE06's."]}, "run_times": {"this_property": ["Our DFT code, r²SCAN+rVV10 single point with Bader charges (67 atoms, 64 k-points): 47 s on 16 vCPUs (AMD EPYC)."]}}